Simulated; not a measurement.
{"formula": "K4AuOCl", "space_group": "Cmcm", "property": "Mössbauer parameters", "of": {"nucleus": "197Au"}, "method": {"name": "r²SCAN+rVV10", "program": "dft", "known_error": "Those of linear gold(I) were 11 to 38% too small, and those of square-planar gold(III) up to 1.9 mm/s off, most of all where the measured one is near zero."}, "notes": ["Spin–orbit coupling is left out, which can move the gradients at and beside Au. In our tests it moved some heavy elements' by next to nothing, and Bi's in Bi₂Se₃ by over half.", "The line was fitted to shifts from −1.47 to +2.45 mm/s, so one outside that range may be further off.", "The remaining notes are on the crystal's structure and ground state.", "In our tests on compounds of Rh, Ir, Pd, Pt or Au with oxygen or a halogen, the gap in r²SCAN+rVV10 was typically 30 to 50% narrower than HSE06's, which may itself be too wide."], "structure": {"cell": {"a": 7.177, "b": 16.074, "c": 7.201}, "sites": [["K", "4c", 0, 0.0875, 0.25], ["K", "4c", 0, 0.404, 0.25], ["K", "8d", 0.25, 0.25, 0], ["Au", "4c", 0, 0.6051, 0.25], ["O", "4c", 0, 0.2468, 0.25], ["Cl", "4c", 0, 0.8893, 0.25]], "relaxed_in": "r²SCAN+rVV10", "starting_structure": "a calculated one from the Alexandria database"}, "values": {"sites": {"Au": {"isomer_shift_mm_per_s": null, "quadrupole_splitting_mm_per_s": 0.07, "Vzz_1e21_V_per_m2": 0.59, "asymmetry": 0.61, "Vzz_axis": "along c (towards a neighbouring K)"}}}, "ground_state": {"method": "r²SCAN+rVV10", "program": "dft", "energy_above_hull_meV_per_atom": 49, "magnetic_order": "none"}, "notes_on_the_results": {"notes": ["The parameters are for atoms at rest. Velocities are for the γ ray of 77.3 keV. The splitting has the sign of eQVzz, for the ground level's tabulated quadrupole moment Q of +547 mb (Stone, IAEA, INDC(NDS)-0833, 2021).", "At Au the isomer shift comes out as +8.28 mm/s.", "By Löwdin's projections in the DFT code, Au's d orbitals hold 9.96 electrons, and dxy + dx²−y² − (dxz + dyz)/2 − dz² is 0.00, with z along the axis of Vzz. These counts move charge from anions to cations, so they compare only between sites with like neighbours, and to about 0.03 electron. A positive imbalance makes Vzz more positive, but uneven p orbitals, which aren't counted, often outweigh it.", "The isomer shift is against a source in Pt, from the density at the nucleus by a straight line that is fitted to the measured shifts of 12 sites. It misses those by nearly a fifth of their range, so the shift isn't given as a value."]}, "run_times": {"this_property": ["r²SCAN+rVV10 single point with electric field gradients (14 atoms, 120 k-points): 31 s on 4 vCPUs (Intel Xeon).", "r²SCAN+rVV10 single point (14 atoms, 120 k-points): 19 s on 16 vCPUs (Intel Xeon).", "Together these used 7.1 vCPU-minutes."]}}